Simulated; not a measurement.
{"material": "amorphous La₆₁Al₃₉ oxynitride with 15% N", "nominal_atomic_percent": {"Al": 16.28, "La": 25.47, "N": 8.74, "O": 49.51}, "how_its_cells_were_made": "The learned potential PET-MAD-S 1.6 cooled 6 melts of about 103 atoms (starting temperature 3700 to 4100 K) at 81 to 90 K/ps, with its pressure corrected to DFT's, to 45% of their starting temperature, and then to 300 K in a few ps. VASP, in r²SCAN+rVV10 without spin, then relaxed each glass's atoms and volume at 0 K. Springs kept the hot anions from pairing. So fast a quench leaves more disorder than a real glass has, and the composition may really crystallise or unmix.", "cell": "Number 1 of 6. One cell's values scatter about the glass's.", "atoms_in_the_cell": {"Al": 17, "La": 26, "N": 9, "O": 51}, "structure": {"method": "A learned potential's quench, last relaxed in r²SCAN+rVV10 by our DFT code.", "cubic_cell_side_angstrom": 11.682, "positions_angstrom": {"Al": [[8.86, 3.22, 2.59], [9.29, 8.43, 1.24], [7.32, 8.57, 3.87], [8.93, 5.11, 0.19], [4.24, 3.88, 3.27], [5.65, 10.87, 8.95], [4.12, 10.19, 6.6], [5.44, 0.82, 2.58], [9.65, 7.58, 7.55], [6.89, 11.25, 5.77], [8.96, 2.18, 5.6], [2.57, 4.87, 1.06], [5.03, 10.35, 3.69], [2.82, 10.18, 1.51], [2.75, 11.1, 10.33], [1.83, 10.04, 7.53], [11.36, 3.84, 0.96]], "La": [[8.34, 0.02, 3.1], [10.15, 10.01, 5.68], [11.28, 1.87, 10.23], [3.55, 7.84, 10.13], [9.7, 6.36, 3.51], [5.72, 5.1, 0.38], [8.87, 0.04, 8.62], [0.84, 2.04, 6.97], [0.6, 3.77, 4.13], [0.63, 5.46, 9.79], [7.61, 7.69, 10.26], [4.04, 7.33, 3.43], [0.81, 7.35, 1.35], [7.44, 4.23, 8.65], [6.65, 4.72, 5.03], [0.82, 7.02, 5.98], [11.0, 11.54, 1.32], [3.44, 4.94, 6.96], [6.18, 7.87, 6.91], [2.54, 1.69, 1.54], [7.57, 1.9, 11.41], [5.84, 10.04, 0.35], [4.13, 1.46, 5.61], [3.62, 2.49, 9.76], [1.74, 10.69, 4.32], [11.27, 9.23, 9.98]], "N": [[0.68, 9.5, 6.21], [4.12, 11.23, 2.32], [4.08, 9.52, 4.94], [3.32, 9.81, 11.51], [6.07, 0.17, 4.21], [5.71, 11.03, 7.11], [0.89, 5.09, 0.53], [7.68, 5.46, 10.6], [9.57, 6.65, 1.03]], "O": [[0.31, 2.18, 1.01], [10.03, 7.59, 5.81], [10.88, 9.17, 0.83], [2.71, 11.38, 6.67], [10.23, 3.99, 11.27], [3.23, 6.47, 1.22], [9.51, 9.3, 8.16], [1.46, 11.28, 1.86], [7.91, 3.92, 1.19], [11.03, 0.8, 8.08], [4.77, 2.38, 2.55], [11.07, 6.99, 8.39], [5.59, 7.37, 11.4], [10.51, 3.96, 2.5], [8.07, 9.28, 0.32], [10.36, 11.38, 10.64], [2.59, 4.03, 2.69], [2.15, 0.96, 10.94], [7.9, 3.26, 6.5], [5.81, 9.09, 9.24], [1.11, 7.65, 10.71], [8.84, 8.67, 3.0], [1.15, 4.52, 6.22], [5.75, 5.61, 7.17], [5.27, 5.21, 2.86], [6.91, 11.52, 10.03], [8.8, 2.18, 9.49], [6.65, 0.41, 1.38], [10.69, 2.52, 5.53], [1.49, 10.41, 9.22], [2.82, 5.81, 9.07], [8.47, 0.42, 6.05], [8.41, 4.63, 3.72], [5.88, 3.2, 10.17], [4.2, 0.02, 9.52], [3.43, 2.6, 7.43], [3.56, 3.72, 0.16], [0.31, 6.26, 3.82], [3.11, 6.59, 5.34], [6.03, 9.15, 2.8], [9.2, 1.56, 1.57], [8.35, 2.13, 3.93], [7.57, 9.67, 5.25], [6.78, 7.12, 4.68], [10.7, 11.03, 3.69], [2.04, 1.53, 4.49], [8.07, 6.92, 7.91], [3.35, 9.04, 7.75], [4.46, 3.68, 5.0], [2.31, 8.87, 2.62], [1.08, 3.13, 9.07]]}}, "density": {"method": "The volume that VASP's r²SCAN+rVV10 gave after the learned potential's quench.", "known_error": "It was 4% from the measured density (root mean square) in 45 oxide glasses and dense films.", "g_per_cm3": 5.22}, "thermal_conductivity": {"method": "Calculated by the harmonic theory of Allen and Feldman, in r²SCAN+rVV10 without spin, by our plane-wave PAW DFT code. That relaxed the cell's atoms again at its volume, to 0.003 eV/Å, and found its force constants by perturbation theory, at 500 eV and Γ. They were interpolated to 4×4×4 wavevectors, with the long-ranged forces of the Born charges. A mode's diffusivity sums its couplings to the others by the heat flux, and we gave that sum's delta function a Gaussian's standard deviation of 0.97 meV, which is four spacings of the lower half of the modes. The modes have Bose–Einstein statistics, and the structure is frozen at every temperature. Anharmonicity, the long free paths of sound waves, any electrons' heat and a film's interfaces are left out.", "known_error": "It usually reads low, and it failed its check on films. For about 55 bulk oxide glasses at room temperature, it gave a median 0.8 of the measured value, and 0.65 to 1.1 for eight in ten. About a quarter of those were measured as diffusivities, which we multiplied by our own heat capacities. For 19 oxide and nitride films the median was 0.8 too, but that range was 0.5 to 1.6, and it predicted the changes between one laboratory's films no better than assuming none. In–Zn and In–Ga–Zn oxides read 0.45 to 0.75, and no oxide of Hf or Zr could be checked. Other temperatures are nearly unchecked, and the cold values can be much lower still, as Si₃N₄'s was at 100 K.", "at_300_k_w_per_m_k": 0.713, "along_x_y_and_z_at_300_k_w_per_m_k": [0.691, 0.691, 0.758], "by_temperature_w_per_m_k": {"100 K": 0.363, "150 K": 0.502, "200 K": 0.6, "250 K": 0.667, "300 K": 0.713, "400 K": 0.77, "500 K": 0.801, "600 K": 0.819}}, "dielectric_response": {"method": "Perturbation theory in r²SCAN+rVV10 by our DFT code, on a shifted 2×2×2 mesh, with the ions' part from the harmonic modes at Γ. One soft mode can dominate that part in a cell.", "known_error": "These weren't themselves checked against measurements. In 356 oxide cells both constants were a median 2% above those of a method in VASP, whose static constant erred by about 25% against measured oxides. That one was 1.6 to 1.8 times too high for five of nine films with much La or Zr, and only 0.4 to 0.6 of the four highest measured constants, those of Nb₂O₅, SrTa₂O₆, LaLuO₃ and a bismuth borate.", "electronic_dielectric_constant": 4.01, "static_dielectric_constant": 20.6, "mean_born_charges_e": {"Al": 2.53, "La": 3.98, "N": -2.68, "O": -2.4}}, "run_times": ["r²SCAN+rVV10 relaxation, perturbation theory with a field and Allen–Feldman sums in our DFT code (103 atoms): 783 s on 16 vCPUs (AMD EPYC)."]}